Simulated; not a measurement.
{"series": "Core levels after a step on Si₀.₅Ge₀.₅(100)-(2×1), with one H on each dimer atom: MMe₃ binds at Si–H and loses Me as CH₄", "what_changes": "the central atom M", "about": "These values are gathered from the members' own records, and the series may have further members that aren't given here. A pair of members is compared in the methods that have both. The methods disagree on it if two put it in opposite orders, each by more than any stated margin, and it's otherwise too close to tell if one is within that margin. Signs are counted likewise. A percentage is null where the mean size is within the margin. Agreement between methods doesn't show that they're right.", "quantities": [{"quantity": "C 1s binding energy from the clean face's vacuum level, in eV", "methods_and_checks": ["Plane-wave PAW DFT in VASP 6.6.1, as the difference of total energies with and without a core hole, corrected on a surface for the hole's periodic images. Each functional takes the same structure, which r²SCAN+rVV10 in our DFT code relaxed, mostly from a learned potential's proposal. Each element's binding energies are tied to one measured line, so the functionals' agreement on their size shows little, and it's their changes between members that test them. The runs have a frozen core, and on our test molecules r²SCAN's 2p shifts of Al, Si, P and S were on average 6 to 7% larger than all-electron PySCF's, by up to 0.6 eV, and some metals' were off by as large a share or more. A small shift whose initial- and final-state parts nearly cancel can be off by a larger one. A member with unlike atoms of an element gives the sort that its note names. Unless the quantity names an element, that atom can be of another element from one member to the next, as the one that binds comes first. Outside metals each face has its own zero, its vacuum level, so a change of binding energy between faces includes that of their potentials, and spectra wouldn't show it as it stands. Members can differ in their site and coverage, and their own records have the known errors."], "members": [{"member": "Al (monomer)", "note": "1s of C in C2H6Al, bonded to 3 H and Al; its sort is unchecked against measurements", "r²SCAN": 288.5, "HSE06": 288.52, "PBEsol": 288.55}, {"member": "Ga", "note": "1s of C in C2H6Ga, bonded to 3 H and Ga; its sort is unchecked against measurements", "r²SCAN": 288.54, "HSE06": 288.56, "PBEsol": 288.59}, {"member": "In", "note": "1s of C in C2H6In, bonded to 3 H and In; its sort is unchecked against measurements", "r²SCAN": 288.13, "HSE06": 288.17, "PBEsol": 288.21}], "agreement": {"margin": 0.1, "all methods": {"on_each_member's_sign": {"agree": 3, "disagree": 0}, "on_each_pair's_order": {"agree": 2, "disagree": 0, "too_close_to_tell": 1}}, "HSE06 against r²SCAN": {"on_each_member's_sign": {"agree": 3, "disagree": 0}, "on_each_pair's_order": {"agree": 2, "disagree": 0, "too_close_to_tell": 1}, "mean_difference": 0.0267, "mean_absolute_difference_as_percent_of_the_mean_size": 0.0, "mean_absolute_difference_in_changes_between_members_as_percent_of_their_mean_size": 4.9}, "PBEsol against r²SCAN": {"on_each_member's_sign": {"agree": 3, "disagree": 0}, "on_each_pair's_order": {"agree": 2, "disagree": 0, "too_close_to_tell": 1}, "mean_difference": 0.06, "mean_absolute_difference_as_percent_of_the_mean_size": 0.0, "mean_absolute_difference_in_changes_between_members_as_percent_of_their_mean_size": 7.3}}}, {"quantity": "shift from the substrate's own line, of a surface atom that the species has changed, in eV", "methods_and_checks": ["Plane-wave PAW DFT in VASP 6.6.1, as the difference of total energies with and without a core hole, corrected on a surface for the hole's periodic images. Each functional takes the same structure, which r²SCAN+rVV10 in our DFT code relaxed, mostly from a learned potential's proposal. Each element's binding energies are tied to one measured line, so the functionals' agreement on their size shows little, and it's their changes between members that test them. The runs have a frozen core, and on our test molecules r²SCAN's 2p shifts of Al, Si, P and S were on average 6 to 7% larger than all-electron PySCF's, by up to 0.6 eV, and some metals' were off by as large a share or more. A small shift whose initial- and final-state parts nearly cancel can be off by a larger one. A member with unlike atoms of an element gives the sort that its note names. Unless the quantity names an element, that atom can be of another element from one member to the next, as the one that binds comes first. Outside metals each face has its own zero, its vacuum level, so a change of binding energy between faces includes that of their potentials, and spectra wouldn't show it as it stands. Members can differ in their site and coverage, and their own records have the known errors."], "members": [{"member": "Al (monomer)", "note": "2p3/2 of surface Si bonded to 3 Ge, and to Al of the species; its sort is unchecked against measurements", "r²SCAN": -0.28, "HSE06": -0.26, "PBEsol": -0.25}, {"member": "Ga", "note": "2p3/2 of surface Si bonded to Si and 2 Ge, and to Ga of the species; its sort is unchecked against measurements", "r²SCAN": -0.19, "HSE06": -0.18, "PBEsol": -0.17}, {"member": "In", "note": "2p3/2 of surface Si bonded to 2 Si and Ge, and to In of the species; its sort is unchecked against measurements", "r²SCAN": -0.22, "HSE06": -0.2, "PBEsol": -0.19}], "agreement": {"margin": 0.1, "all methods": {"on_each_member's_sign": {"agree": 3, "disagree": 0}, "on_each_pair's_order": {"agree": 0, "disagree": 0, "too_close_to_tell": 3}}, "HSE06 against r²SCAN": {"on_each_member's_sign": {"agree": 3, "disagree": 0}, "on_each_pair's_order": {"agree": 0, "disagree": 0, "too_close_to_tell": 3}, "mean_difference": 0.0167, "mean_absolute_difference_as_percent_of_the_mean_size": 7.2, "mean_absolute_difference_in_changes_between_members_as_percent_of_their_mean_size": null}, "PBEsol against r²SCAN": {"on_each_member's_sign": {"agree": 3, "disagree": 0}, "on_each_pair's_order": {"agree": 0, "disagree": 0, "too_close_to_tell": 3}, "mean_difference": 0.0267, "mean_absolute_difference_as_percent_of_the_mean_size": 11.6, "mean_absolute_difference_in_changes_between_members_as_percent_of_their_mean_size": null}}}]}